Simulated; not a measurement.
{"reaction": "BH2(CF3) → BH + CHF3", "what": "Reductive elimination of H–CF3 from (trifluoromethyl)borane, in the gas", "ligands": {"CF3": "trifluoromethyl"}, "about": "Each species is calculated as one uncharged molecule in vacuum, in its lowest form found, whatever its form in a real solid, liquid or vapour. Molecules are chosen to fill series, and some have never been made.", "series": ["Reductive elimination of H–CF3 from MH2(CF3), in the gas", "Reductive elimination of H–X from BH2X, in the gas"], "method": {"program": "The DFT code, in Gaussian basis sets, with all electrons and scalar relativity (X2C).", "structures": "Shapes, conformers and spins were searched with the learned potential OrbMol-v2. The lowest few of each spin were then relaxed in PBE0-D3(BJ), which also gave the harmonic vibrations. That used x2c-TZVPPall on C and H, and the energies' basis on other atoms.", "energies": "Single points on those structures, each with a search for lower electronic states, in x2c-TZVPPall (quadruple zeta from K on) with added diffuse functions, and with no counterpoise correction. Open shells are unrestricted, and so is a singlet where that lowers it. Each species has the spin that is lowest in ωB97M-V, which is the main method. ωB97M(2) is a double hybrid.", "CCSD(T)": "On restricted Hartree–Fock orbitals, in x2c-TZVPPall, plus MP2's change on going to x2c-QZVPPall with added diffuse functions. Hf to Hg instead have cc-pwCVTZ-PP and cc-pwCVQZ-PP, with core potentials. The valence is correlated, with any shells just under it, and the rest is frozen. It isn't extrapolated to a complete basis.", "thermal_terms": "An ideal gas at 1 bar, of rigid rotors with PBE0-D3(BJ)'s unscaled harmonic vibrations. The entropy of modes under about 100 cm⁻¹ is damped by Grimme's formula. Only one conformer counts, so entropies and free energies of floppy molecules are rough. All the methods share these terms, and the spin–orbit shift.", "charges_and_bond_orders": "Intrinsic charges and spin populations come from the DFT code's own form of intrinsic atomic orbitals, and bond orders are Wiberg–Mayer indices in similar orbitals.", "spin_orbit_coupling": "Only degenerate radicals' first-order lowering is counted, from their PBE0 orbitals, or for a free atom from the DFT code's built-in PBE atom."}, "check_against_measurements": "This reaction counts as unchecked, as the check had too few cases like it. On 16 measured enthalpies of reductive elimination (of H2, CH4, SiH4 or a halogen, mostly from groups 13 and 14), ωB97M-V is off by a mean of 11 kJ/mol (3.7%), and passes the marks that were set beforehand.", "check_of_the_search": "Of 139 random reactions that were searched again, with 2.5 times the effort and other random starts, 0 of 263 species and 2 of 32 saddles came out over 4 kJ/mol lower. The largest fall in a barrier was 41 kJ/mol (13%). The reaction enthalpies moved by a mean of 0.1 kJ/mol (0.04%). That leaves out 1 whose repeat hadn't ended.", "doubts": ["Some of these results are doubtful; see the notes after them."], "products_less_reactants": {"enthalpy_at_298_K_kJ_per_mol": {"ωB97M-V": 335.7, "PBE0-D3(BJ)": 352.0, "r²SCAN-D4": 355.4, "ωB97M(2)": 338.2, "CCSD(T)": 313.9}, "agreement": "The 5 values agree on its sign. They span 42 kJ/mol, or 12% of ωB97M-V's.", "its_parts_kJ_per_mol": {"ωB97M-V electronic energy": 341.5, "spin–orbit shift": 0.0, "PBE0-D3(BJ) zero-point energy": -9.6, "heating to 298 K": 3.8}, "PBE0-D3(BJ)_entropy_at_298_K_J_per_mol_K": 126, "ωB97M-V_Gibbs_energy_at_1_bar_kJ_per_mol": {"298 K": 298, "500 K": 272, "700 K": 248}, "D3(BJ)_dispersion's_part_of_PBE0's_value_kJ_per_mol": 3.1}, "barrier": {"path": "One step, in the reactant's spin, in which a hydrogen moves from the centre to the ligand, which leaves. No other mechanism was searched, and one may be faster.", "search": "It's the lowest found in 32 tries with the learned potential OrbMol-v2, refined in PBE0-D3(BJ). It was followed downhill to both sides in PBE0-D3(BJ) too.", "check_against_measurements": "This reaction counts as unchecked, as the check had too few cases like it. A check on 9 measured activation energies (of β-hydride elimination from alkyls of B, Al and Ga, and of the decay of SiH4, Si2H6 and GeH4) missed its marks, as only 5 gave a saddle in PBE0. With ωB97M-V added for such saddles, 9 of the same cases give one, and ωB97M-V is off by a mean of 10 kJ/mol (6.3%), and most on Si2H6, whose saddle lies under its products. Its changes between like molecules are 83% off, and too few are clear for a verdict.", "from_the_separate_reactants_to_the_saddle_without_tunnelling": {"enthalpy_at_298_K_kJ_per_mol": {"ωB97M-V": 405.6, "PBE0-D3(BJ)": 396.0, "r²SCAN-D4": 381.7, "ωB97M(2)": 412.0, "CCSD(T)": 392.1}, "agreement": "The 5 values agree on its sign. They span 30 kJ/mol, or 7% of ωB97M-V's.", "its_parts_kJ_per_mol": {"ωB97M-V electronic energy": 417.7, "spin–orbit shift": 0.0, "PBE0-D3(BJ) zero-point energy": -12.5, "heating to 298 K": 0.4}, "PBE0-D3(BJ)_entropy_at_298_K_J_per_mol_K": 4, "ωB97M-V_Gibbs_energy_at_1_bar_kJ_per_mol": {"298 K": 404, "500 K": 404, "700 K": 403}, "D3(BJ)_dispersion's_part_of_PBE0's_value_kJ_per_mol": -0.8}, "saddle_in_PBE0-D3(BJ)": {"imaginary_wavenumber_cm⁻¹": 1156, "breaking": [{"bond": "B–H", "length_Å": 1.3, "order": 0.62}, {"bond": "B–C", "length_Å": 2.254, "order": 0.57}], "forming": [{"bond": "C–H", "length_Å": 1.408, "order": 0.32}], "moving_hydrogen's_intrinsic_charge_e": 0.14, "centre's_intrinsic_charge_e": -0.14, "atoms_Å": "B 0.000 0.000 0.000; H 0.155 -1.049 0.568; H 0.424 0.071 -1.227; F 0.171 -2.166 -1.793; C 0.996 -1.136 -1.674; F 1.291 -0.694 -2.895; F 2.122 -1.507 -1.084"}}, "rates": {"method": "Transition-state theory for this one path, with no tunnelling or recrossing. It's capped where the step or its reverse would outrun the collisions of hard spheres 5 Å across. It's the forward rate alone, in the high-pressure limit, so a small molecule at a reactor's pressure can be far slower, and a surface far faster. The rates aren't checked against measurements, and an error of 10 kJ/mol changes one 8-fold at 300 °C. The methods share their entropies, whose error can be tenfold too, and isn't in the spread.", "200 °C": {"log10_of_the_rate_per_s": {"ωB97M-V": -31.6, "PBE0-D3(BJ)": -30.5, "r²SCAN-D4": -28.9, "ωB97M(2)": -32.3, "CCSD(T)": -30.1}, "spread_across_methods_in_powers_of_ten": 3.3, "in_ωB97M-V": {"set_by": "the saddle", "ΔH_kJ_per_mol": 406, "log10_of_the_prefactor_of_exp(−ΔH/RT)_per_s": 13.2}}, "300 °C": {"log10_of_the_rate_per_s": {"ωB97M-V": -23.7, "PBE0-D3(BJ)": -22.8, "r²SCAN-D4": -21.5, "ωB97M(2)": -24.3, "CCSD(T)": -22.5}, "spread_across_methods_in_powers_of_ten": 2.8, "in_ωB97M-V": {"set_by": "the saddle", "ΔH_kJ_per_mol": 405, "log10_of_the_prefactor_of_exp(−ΔH/RT)_per_s": 13.3}}, "400 °C": {"log10_of_the_rate_per_s": {"ωB97M-V": -18.1, "PBE0-D3(BJ)": -17.4, "r²SCAN-D4": -16.3, "ωB97M(2)": -18.6, "CCSD(T)": -17.1}, "spread_across_methods_in_powers_of_ten": 2.3, "in_ωB97M-V": {"set_by": "the saddle", "ΔH_kJ_per_mol": 405, "log10_of_the_prefactor_of_exp(−ΔH/RT)_per_s": 13.3}}}, "species": [{"species": "BH2(CF3)", "name": "(trifluoromethyl)borane", "formula": "CH2BF3", "spin": "singlet", "starts_relaxed": {"by the learned potential": 24, "by DFT, until clearly higher": 4}, "in_PBE0-D3(BJ)": {"bonds_to_the_centre": [{"ligand": "H", "count": 2, "distances_Å": {"B–H": 1.187}, "bond_order": 0.98, "relaxed_force_constant_N_per_m": 394, "ligand's_intrinsic_charge_e": 0.05}, {"ligand": "CF3", "count": 1, "distances_Å": {"B–C": 1.596}, "bond_order": 0.94, "relaxed_force_constant_N_per_m": 349, "ligand's_intrinsic_charge_e": -0.15}], "angles_degrees": {"C–B–H": [118], "H–B–H": [123]}, "centre's_charge_e": {"intrinsic": 0.05, "Bader": 1.93}, "dipole_moment_D": 1.88, "highest_filled_level_eV": -10.14, "orbital_gap_eV": 7.38, "zero_point_energy_kJ_per_mol": 90.3, "entropy_at_298_K_J_per_mol_K": 305, "strongest_harmonic_infrared_bands_[cm⁻¹,km/mol]": [[1002, 121], [1099, 173], [1179, 301], [1341, 60], [2752, 68]], "atoms_Å": "B 0.000 0.000 0.000; H -0.750 -0.686 0.613; H -0.332 0.663 -0.927; F 2.088 -1.037 -0.339; C 1.547 -0.031 0.393; F 1.796 -0.301 1.683; F 2.227 1.085 0.096"}}, {"species": "BH", "name": "boron monohydride", "formula": "HB", "spin": "singlet", "spins_tried": ["singlet", "triplet"], "starts_relaxed": {"by the learned potential": 18, "by DFT, until clearly higher": 2}, "in_PBE0-D3(BJ)": {"bonds_to_the_centre": [{"ligand": "H", "count": 1, "distances_Å": {"B–H": 1.234}, "bond_order": 1.0, "relaxed_force_constant_N_per_m": 301, "ligand's_intrinsic_charge_e": 0.01}], "centre's_charge_e": {"intrinsic": -0.01, "Bader": 0.68}, "dipole_moment_D": 1.41, "highest_filled_level_eV": -6.81, "orbital_gap_eV": 4.51, "zero_point_energy_kJ_per_mol": 14.1, "entropy_at_298_K_J_per_mol_K": 172, "strongest_harmonic_infrared_bands_[cm⁻¹,km/mol]": [[2352, 261]], "atoms_Å": "B 0.000 0.000 0.000; H -0.679 0.553 0.870"}}, {"species": "CHF3", "name": "trifluoromethane", "formula": "CHF3", "smiles": "FC(F)F", "spin": "singlet"}], "notes_on_the_results": {"doubts": ["The DFT code warned of BH in r²SCAN-D4 (unstable start), so that method's value is less sure.", "The DFT code warned of the saddle in r²SCAN-D4 (unstable start), so that method's value is less sure."]}, "run_times": ["search over shapes, conformers and spins, with the learned potential OrbMol-v2, 3 runs (2 to 7 atoms): 12 to 25 s each on 4 vCPUs (AMD EPYC).", "PBE0-D3(BJ) relaxations and vibrations, in the DFT code, 3 runs (2 to 7 atoms): 19 to 99 s each on 4 vCPUs (AMD EPYC).", "single points in four functionals, with PBE0's charges and bond orders, in the DFT code, 4 runs (2 to 7 atoms): 21 to 69 s each on 4 vCPUs (AMD EPYC).", "CCSD(T) in a triple-zeta basis, and MP2 in a quadruple-zeta one, in the DFT code, 2 runs (7 atoms): 22 to 30 s each on 8 vCPUs (AMD EPYC).", "CCSD(T) in a triple-zeta basis, and MP2 in a quadruple-zeta one, in the DFT code, 2 runs (2 to 5 atoms): 8 to 17 s each on 4 vCPUs (AMD EPYC).", "search for the saddle point, with the learned potential OrbMol-v2 (7 atoms): 91 s on 4 vCPUs (AMD EPYC).", "PBE0-D3(BJ) saddle search and vibrations, in the DFT code (7 atoms): 227 s on 4 vCPUs (AMD EPYC)."]}